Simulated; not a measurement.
{"formula": "MgGeO3", "space_group": "C2/c", "property": "point defect", "of": {"defect": "interstitial O"}, "method": {"name": "r²SCAN supercell at one k-point, searched from several starting structures in PBEsol, corrected for its size, and set against HSE06's band edges", "program": "VASP 6.6.1, with our DFT code for the band edges and the permittivity, our DFT code for the search for higher spins, and pydefect 0.10.1 for the correction", "known_error": "This sort of defect wasn't checked systematically, but donors' levels deeper than 0.1 eV were 0.4 eV from measured ones on average, and anion vacancies' 0.6 eV; formation energies were 0.5 eV off for Schottky and Frenkel pairs, nearly all in halides, and a like calculation of neutral oxygen vacancies was 0.8 eV off."}, "notes": ["Charges from +2 to −2 were calculated, in a supercell of 80 atoms whose images lie 10.0 Å apart. There, at one mean-value k-point, away from Γ, VASP relaxed 16 defect structures with PBEsol, and then, with r²SCAN, the best at each charge that the defect held. A relaxation stops, often at its first step in the second functional, once it is predicted to gain under 4 meV more in the first or 8 meV in the second, and that gain is counted. One that runs out of steps may have up to 50 meV left. The size correction (after Kumagai and Oba) uses a static permittivity of 7.5 to 9.0 by axis.", "O₂ is taken as no richer than at 1000 K and 1 bar, and all else is at 0 K.", "The remaining notes are on the crystal's structure and ground state.", "The gap in r²SCAN is typically 20 to 30% too narrow, by our tests."], "caution": "Some of these results are doubtful; see the notes after them.", "values": {"host_band_gap_eV": 4.59, "stable_charges": [1, 0, -2], "further_charges_may_be_stable": true, "transition_levels": [{"charges": "+1/0", "above_valence_band_eV": 0.83, "below_conduction_band_eV": 3.76}, {"charges": "0/-2", "above_valence_band_eV": 2.77, "below_conduction_band_eV": 1.82}], "formation_energy_with_fermi_level_at_valence_band_top_eV": {"+1": 2.81, "0": 3.65, "-1": 6.49, "-2": 9.2}, "formation_energy_with_fermi_level_in_mid_gap_eV": 3.65, "growth_for_these_energies": {"favours_the_defect": "most", "chemical_potentials_from_elements_at_0_K_eV": {"O": -1.1}, "in_equilibrium_with": ["O₂ gas at 1000 K and 1 bar"]}, "opposite_growth": {"chemical_potentials_from_elements_at_0_K_eV": {"O": -2.77}, "in_equilibrium_with": ["elemental Ge", "solid Mg₂GeO₄ from the Materials Project"], "adds_to_formation_energy_eV": 1.67}, "unpaired_electrons": {"+1": 1, "0": 0, "-2": 0}, "capture_of_a_carrier": {"charge_before": -2, "captures": "hole", "zero_phonon_line_eV": 2.7, "relaxation_energy_eV": null, "mean_phonon_energy_meV": null, "huang_rhys_factor": null, "classical_barrier_to_nonradiative_capture_eV": null, "emission_peak_if_radiative_eV": null, "emission_width_at_300_K_eV": null}}, "structure": {"cell": {"a": 9.604, "b": 8.931, "c": 5.163, "beta": 100.84}, "sites": [["Mg", "4e", 0, 0.0926, 0.25], ["Mg", "4e", 0, 0.7305, 0.25], ["Ge", "8f", 0.1997, 0.4052, 0.29], ["O", "8f", 0.116, 0.0904, 0.6309], ["O", "8f", 0.1172, 0.2566, 0.1182], ["O", "8f", 0.1389, 0.4302, 0.5981]], "relaxed_in": "r²SCAN", "starting_structure": "a measured one from the Crystallography Open Database"}, "ground_state": {"method": "r²SCAN", "program": "our DFT code", "energy_above_hull_meV_per_atom": 0, "magnetic_order": "none"}, "notes_on_the_results": {"notes": ["Aligned by the mean electrostatic potential, HSE06's valence-band top lies 0.84 eV below r²SCAN's, and its conduction-band bottom 0.30 eV above r²SCAN's, whose gap is 3.45 eV with the supercell's settings. Unless it is said below, a deep level stays put while those edges move, so its depth changes by that edge's shift.", "The level (0/−2) takes more than one electron at once, but there the charge −1 lies 0.07 eV higher, so near that a negative U isn't shown.", "At a charge of −2, it has 2 Ge at 1.82 Å and 1 Mg at 1.98 Å. At a charge of 0, it has 1 O at 1.56 Å, and one O atom has moved 0.8 Å away from it. At a charge of +1, with one unpaired electron and 68% of the atoms' spin on two O, it has 1 O at 1.38 Å.", "At a charge of +2 it or the atoms near it can rearrange, but the best such structure that was found seems to miss being stable by 0.48 eV (which isn't settled) where it comes nearest: it has 1 O at 1.40 Å.", "From its element at 0 K, whatever else that would form, it costs 1.10 eV less.", "Where a closed shell's last filled and first empty orbitals lay close in energy and were at least partly localised, our DFT code relaxed it in r²SCAN both without spin and as a triplet. For the charge of +2, where they lay 0.10 eV apart, the triplet puts a hole into the valence band, and so isn't counted as a state of the defect; its total energy is 0.22 eV lower than the closed shell's. With the true, wider gap the defect might hold such a triplet, so the spin at +2 is unsure in r²SCAN. No state with opposed spins and no net moment was sought.", "For the charge of +2 the higher spin is passed over only for how its spread carriers are counted. With the true, wider gap the defect might hold them otherwise than in r²SCAN, and that spin might then be the lower. So the energy at a charge of +2 turns on that, and isn't settled.", "At a charge of −2 the defect can capture a hole from the valence-band top, which frees 2.70 eV. The energy that the atoms then give to phonons is uncertain, since before they move the captured carrier may lie partly in a band, so it isn't given, and nor is what follows from it. Any error in HSE06's gap passes into these energies. This capture is at the level (−1/−2), 2.70 eV above the valence-band top and 1.89 eV below the conduction-band bottom. That isn't among the levels above, since the state at a charge of −1 seems to miss being stable by 0.07 eV (which isn't settled) where it comes nearest. In that state, with one unpaired electron and 62% of the atoms' spin on one O, it has 2 Ge at 1.93 Å, 1 Mg at 2.03 Å and 2 O at 2.14 Å. The hole is taken from its band's edge, though by this method it first traps itself in this crystal, by 0.70 eV, which would lower the zero-phonon line by as much.", "This method gives each carrier all of its band edge's move from r²SCAN to HSE06, or none of it, though a carrier may really take a part. Carriers that several atoms near the defect share are given none, which may leave the calculated state too low at a charge of +2 and +1. So the energy at a charge of +2 turns on that, and isn't settled.", "These numbers aren't settled, and are only for information. With the Fermi level at the valence-band top, the formation energy came out at 3.30 eV at a charge of +2.", "The level (+1/0) lies inside r²SCAN's own valence band, and would leave the gap if it moved with that edge to HSE06's. By this method, the last hole at a charge of +1 is bound hardly more deeply, if at all, than one that traps itself in the perfect crystal, which gains 0.70 eV with its self-interaction avoided. So it may belong or pass to the host, and that charge may not be stable. Each charge's spin was chosen in PBEsol, unless a triplet was run as above, and at a k-point that splits degenerate levels, so a higher one may be the true one. Only its likeliest places were calculated, so a lower one may have been missed. Only the nearest neighbours are listed, so longer bonds may be left out. HSE06 often makes so wide a gap too narrow, by a few tenths of an eV or, in the widest, by over 2 eV, so levels may lie further from one edge or both than is given, and one just inside the true gap may be missed. The edges' error also passes into the formation energies of charged states, and of those with a shallow or localised carrier."]}, "run_times": {"this_property": ["Our DFT code, r²SCAN single point (20 atoms, 48 k-points): 9 s on 4 vCPUs (AMD EPYC).", "Our DFT code, HSE06 single point with band energies (20 atoms, 30 k-points, bands at 1 k-point): 48 s on 16 vCPUs (AMD EPYC).", "Our DFT code, r²SCAN single point with band energies (20 atoms, 90 k-points, bands at 4 k-points): 15 s on 4 vCPUs (AMD EPYC).", "Our DFT code, r²SCAN DFPT Γ-point phonons, permittivity and Born charges with their ground state (20 atoms, 48 k-points, further k-points of its own for the field's response): 42 s on 16 vCPUs (AMD EPYC).", "pydefect, finite-size charge corrections, 18 runs: 2 to 4 s each on 4 vCPUs (Intel Xeon), summing to 42 s.", "Our DFT code, r²SCAN relaxation of a supercell's atoms, to compare its spins, 2 runs (81 atoms, 1 k-point): 3.9 min (3 steps) and 12 min (spin-polarised, 6 steps) on 4 vCPUs (Intel Xeon).", "Its runs, timed or not, include those on the perfect crystal, and any on an element, but not those behind its hull of competing phases."]}}